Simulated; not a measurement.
{"subject": "A step of wet etching: the Ga–O bond of Ga(OH)F(H₂O)–OGa(OH)₂(H₂O), attacked in water by HF₂⁻, with 3 further water molecules", "context": "The cluster is a free molecule that stands for one site of Ga₂O₃, with no lattice to hold it. A metal starts with at most four neighbours here, fewer than it has in many solids, and so may react far more easily than its film. Its levels include its uptake of water, which is taken to be fast, so they aren't like for like with a nonmetal's. It can take up only the case's own few waters, which it shares with any second metal, so it may still have too few. The etchant is met in buffered and dilute HF. Clusters and etchants are crossed systematically, so this needn't be a workable etch, and one step's rate isn't a film's etch rate.", "cluster_smiles": "[OH][Ga]([OH])(<-[OH2])[O:2][Ga:1]([OH])(<-[OH2])[F]", "etchant_smiles": "[F-:3].F", "numbered_atoms": "1 is the centre, 2 leaves it, and 3 or an atom like it attacks. Protons on N, O, S and halogens are free to move, so the names are of the starting forms.", "total_charge": -1, "method": {"search": "A learned potential (OrbMol-v2), with a correction for the solvent that we fitted to DFT, searched at random for the complexes, intermediates and saddles, with protons passing directly or by way of the other molecules. It kept only paths on which the named etchant breaks the named bond, though a water may bind the centre too, and which leave the cluster's other bonds whole. So an attack by another of the molecules, on another bond or on a capping group may be faster. It also left out structures with a further bridge to a metal, which can be much lower. Most of that search ran on a quicker network that we taught to copy the potential, which then refined the lowest. A second search tried more of the waters on each metal, and other ways of sharing them and their protons, at the minima and saddles of the likelier paths, and a third did so again at those that then seemed to decide the barrier. DFT converged those that seemed clearly lower, and ωB97M-V chose among them. B3LYP-D4 binds each of a metal's ligands about 10 kJ/mol more weakly than ωB97M-V. That, and its liking for H₃O⁺, were then allowed for in choosing those forms, the paths and the side wells. All structures are closed shells, so no path by way of radicals, or of the solid's own electrons and holes, was searched.", "structures_and_vibrations": "B3LYP-D4 in PySCF, in a C-PCM continuum of water with SMD's radii (but at least 2 Å for metals), then converged the lowest candidates, followed each saddle downhill to both its ends by relaxations in short steps, and gave the vibrations, by differences of its forces. Its basis is def2-SVP on H to F, and def2-TZVP on heavier atoms without the main groups' f functions, with diffuse functions on N, chalcogens and halogens. Every structure, vibration and energy here is from DFT or beyond. ", "energies": "Final energies are single points by PySCF, in the def2-TZVPD basis with density fitting, in SMD's continuum of water at 25 °C, with SMD18's radii for Br and I and at least 2 Å for each metal. Elements past Kr have def2's scalar-relativistic core potentials, and there is no other relativity, no spin–orbit coupling and no counterpoise correction. The second continuum is C-PCM, with 1.2 times the van der Waals radii (1.32 Å for H, and at least 2.4 Å for metals) and no surface tensions. The values in a vacuum are on the same structures. There most ions with two or more negative charges don't bind their last electrons, which only the basis holds in. CCSD(T) is a composite estimate of its basis limit in a vacuum, with ωB97M-V's solvation energy added: Hartree–Fock in quadruple zeta, MP2's correlation extrapolated from triple and quadruple zeta (both by PySCF), and Psi4's DLPNO-CCSD(T) less its local MP2 in triple zeta, with its normal cut-offs, but for a tight one on pairs and looser ones on triples. The bases are jun-cc-pV(n+d)Z for H, B to F and Al to Cl, cc-pwCVnZ for the d block, and aug-cc-pwCVnZ less its highest diffuse shell for the heavier p block, with core potentials from Cu on. The d block's outer cores and the heavier p block's d shells are correlated, and other cores are frozen. On 14 small reactions of ours, the local approximation was 0.014 eV (0.6% of their mean size) from canonical CCSD(T) on average, and at most 0.04 eV (3%), and bound every complex a little too weakly.", "charges_and_bond_orders": "Charges, Wiberg's bond orders (both in intrinsic atomic orbitals) and frontier levels are ωB97M-V's in SMD. Atoms are numbered by their lines in that point's own structure, and angles are in degrees.", "free_energies": "A free energy adds to each method's energy the zero-point and thermal terms of a rigid rotor and harmonic oscillator, with Grimme's free-rotor entropy for soft modes, at 1 mol/L. Each state is the lowest arrangement that was found for it, with no symmetry number or entropy of conformers, so values are for one bond. Changes of conformer and of hydrogen bonds, the moves of protons away from an intermediate's centre or within the reactants' and products' complexes, and a metal's uptake of water are all taken to be fast.", "barriers_and_rates": "The barrier is the largest rise in free energy along the path, from the separate reactants, their complex, or any intermediate that is reached before that rise's top. B3LYP-D4, with estimated thermal terms, judges which minima off the path are so reached. But where such a minimum seemed deep enough to raise the barrier, and its way in lay within about 30 kJ/mol of that top, ωB97M-V at 25 °C settles it for all methods. Every method's barrier is along the path that is lowest by ωB97M-V, which needn't be its own lowest. Rates are Eyring's, with no tunnelling or recrossing. The continuum is that of pure water at 25 °C at every temperature, which is a rough stand-in for a hot or concentrated bath, and its own entropy is counted in the energy. Bringing molecules together costs a gas's entropy here, so a barrier from the separate reactants probably grows too fast with temperature, by roughly 15 kJ/mol in 100 K, and these rates give no reliable activation energy."}, "known_errors": "These calculations missed their check against measurements, in every method. On 31 measured rates of molecules in water, ωB97M-V's barriers are 13 kJ/mol (17%) off on average, which is over a hundredfold in rate. It orders 49 of 53 clearly different pairs of molecules' rates rightly, but its differences are about as far off as the measured ones are large. Against 19 etch rates of Si, Ge and their compounds, each taken as one site's barrier, it's 27 kJ/mol (30%) off, and orders only 16 of 21 clear pairs rightly, so it doesn't predict selectivities. Its 22 activation energies are 30 kJ/mol (51%) too low on average. No molecule tested an oxidation, fluoride's attack on Si, or any bond of Si or Ge but Si–O, and nothing tested HfO₂, ZrO₂, a low-k film or any III–V compound but AlN. For metals, ωB97M-V's barriers are 15 kJ/mol (29%) too low on average for eight exchanges on dissolved Al and Ga. Against nine etch rates of metals' oxides they are 44 (54%) too low, and order only 8 of 14 clear pairs rightly. In our own tests, three new searches in place of the one, with an earlier and less thorough way of following them up, moved 102 barriers by 4 kJ/mol (6%) on average, 13 of them by over 10, and by at most 26. Converging and vibrating the structures again in a triple-zeta basis on every atom moved 21 smaller cases' barriers by 1.2 kJ/mol (1.4%) on average, and by at most 4. The forces leave out the grid's response. Adding it, on a finer grid, moved 34 structures' free energies by 0.3 kJ/mol on average (0.4% of a typical barrier), and by at most 3.", "separate_reactants": {"about": "The zero of every level is the cluster alone at 1 mol/L, and the etchant together with its waters at 1 mol/L, each in the continuum. The cluster's form has OH(Ga) and OH(Ga)(Ga) in place of the named form's O(Ga)(Ga) and OH₂(Ga), since none was found that is clearly lower by ωB97M-V. Its metal has taken up no more water there, so the other levels include any that it then binds. The etchant's waters are arranged as in a further search, for forms with fewer hydrogen bonds, whose softer vibrations lower the free energy. ", "cluster": {"centre": "Ga6", "centre's_charge": 1.46, "centre's_neighbours": [{"atoms": "Ga6–O5", "group": "OH(Ga), which leaves", "length_ang": 1.92, "bond_order": 0.47, "charge": -0.82, "hydrogen_bonds_accepted": 0}, {"atoms": "Ga6–O7", "group": "OH", "length_ang": 1.855, "bond_order": 0.61, "charge": -0.85, "hydrogen_bonds_accepted": 1, "angle_from_the_leaving_atom": 100}, {"atoms": "Ga6–O8", "group": "OH", "length_ang": 1.824, "bond_order": 0.72, "charge": -0.93, "hydrogen_bonds_accepted": 0, "angle_from_the_leaving_atom": 113}, {"atoms": "Ga6–F9", "group": "F", "length_ang": 1.818, "bond_order": 0.58, "charge": -0.64, "hydrogen_bonds_accepted": 0, "angle_from_the_leaving_atom": 103}], "highest_filled_eV": -11.099, "lowest_empty_eV": 0.247}, "etchant_with_its_waters": {"molecules": "HF₂⁻ + 3 H₂O", "highest_filled_eV": -11.33, "imaginary_modes_counted_as_real_per_cm": ["52i"]}}, "mechanism": "binding first: the metal takes a new group, beside its waters or in place of one, and the bond breaks afterwards", "lowest_path_found": [{"point": "the reactants' complex", "molecules": "Ga₂H₁₂O₈F⁺ + 2 F⁻ + H₂O", "free_energy_at_25_C_kJ_per_mol": {"ωB97M-V": -7.7, "PBE0-D3(BJ)": -2.6, "r²SCAN-D4": -26.8, "LC-ωPBE-D3(BJ)": 1.8, "ωB97M-V in C-PCM": -32.2}, "energy_without_thermal_terms_by_ωB97M-V_kJ_per_mol": -113.4, "centre": "Ga6", "centre's_charge": 1.34, "centre's_neighbours": [{"atoms": "Ga6–O5", "group": "OH(Ga), which leaves", "length_ang": 1.974, "bond_order": 0.43, "charge": -0.84, "hydrogen_bonds_accepted": 0}, {"atoms": "Ga6–O7", "group": "OH₂", "length_ang": 2.059, "bond_order": 0.36, "charge": -0.7, "hydrogen_bonds_accepted": 0, "angle_from_the_leaving_atom": 88}, {"atoms": "Ga6–O8", "group": "OH₂", "length_ang": 2.022, "bond_order": 0.41, "charge": -0.74, "hydrogen_bonds_accepted": 0, "angle_from_the_leaving_atom": 90}, {"atoms": "Ga6–F9", "group": "F", "length_ang": 1.863, "bond_order": 0.52, "charge": -0.67, "hydrogen_bonds_accepted": 0, "angle_from_the_leaving_atom": 175}, {"atoms": "Ga6–O12", "group": "OH₂", "length_ang": 2.017, "bond_order": 0.41, "charge": -0.73, "hydrogen_bonds_accepted": 0, "angle_from_the_leaving_atom": 93}, {"atoms": "Ga6–O14", "group": "OH₂", "length_ang": 2.051, "bond_order": 0.37, "charge": -0.71, "hydrogen_bonds_accepted": 0, "angle_from_the_leaving_atom": 87}]}, {"point": "saddle 1", "what": "Between the two ends of its descents, Ga6–F10 forms.", "unstable_mode_per_cm": "62i", "that_mode_mostly_changes": ["Ga6–F10"], "free_energy_at_25_C_kJ_per_mol": {"ωB97M-V": 13.5, "PBE0-D3(BJ)": 24.2, "r²SCAN-D4": -5.1, "LC-ωPBE-D3(BJ)": 27.1, "ωB97M-V in C-PCM": -3.6}, "energy_without_thermal_terms_by_ωB97M-V_kJ_per_mol": -92.2, "centre": "Ga6", "centre's_charge": 1.39, "centre's_neighbours": [{"atoms": "Ga6–O5", "group": "OH(Ga), which leaves", "length_ang": 1.874, "bond_order": 0.52, "charge": -0.83, "hydrogen_bonds_accepted": 0}, {"atoms": "Ga6–O8", "group": "OH", "length_ang": 1.859, "bond_order": 0.61, "charge": -0.9, "hydrogen_bonds_accepted": 1, "angle_from_the_leaving_atom": 106}, {"atoms": "Ga6–F9", "group": "F", "length_ang": 1.85, "bond_order": 0.53, "charge": -0.62, "hydrogen_bonds_accepted": 1, "angle_from_the_leaving_atom": 102}, {"atoms": "Ga6–F10", "group": "F", "length_ang": 2.834, "bond_order": 0.09, "charge": -0.71, "hydrogen_bonds_accepted": 2, "angle_from_the_leaving_atom": 79}, {"atoms": "Ga6–O13", "group": "OH", "length_ang": 1.834, "bond_order": 0.71, "charge": -0.94, "hydrogen_bonds_accepted": 0, "angle_from_the_leaving_atom": 115}]}, {"point": "intermediate 1", "what": "an intermediate with the bond whole, and a new group other than water on the metal", "molecules": "Ga₂H₁₀O₇F₂ + F⁻ + 2 H₂O", "free_energy_at_25_C_kJ_per_mol": {"ωB97M-V": -29.3, "PBE0-D3(BJ)": -18.8, "r²SCAN-D4": -44.9, "LC-ωPBE-D3(BJ)": -15.1, "ωB97M-V in C-PCM": -50.8}, "energy_without_thermal_terms_by_ωB97M-V_kJ_per_mol": -136.1, "centre": "Ga6", "centre's_charge": 1.36, "centre's_neighbours": [{"atoms": "Ga6–O5", "group": "OH(Ga), which leaves", "length_ang": 1.995, "bond_order": 0.4, "charge": -0.83, "hydrogen_bonds_accepted": 0}, {"atoms": "Ga6–O7", "group": "OH₂", "length_ang": 2.068, "bond_order": 0.36, "charge": -0.73, "hydrogen_bonds_accepted": 0, "angle_from_the_leaving_atom": 88}, {"atoms": "Ga6–O8", "group": "OH₂", "length_ang": 2.042, "bond_order": 0.38, "charge": -0.72, "hydrogen_bonds_accepted": 0, "angle_from_the_leaving_atom": 93}, {"atoms": "Ga6–F9", "group": "F", "length_ang": 1.877, "bond_order": 0.5, "charge": -0.68, "hydrogen_bonds_accepted": 0, "angle_from_the_leaving_atom": 88}, {"atoms": "Ga6–F10", "group": "F", "length_ang": 1.872, "bond_order": 0.5, "charge": -0.68, "hydrogen_bonds_accepted": 0, "angle_from_the_leaving_atom": 175}, {"atoms": "Ga6–O12", "group": "OH₂", "length_ang": 2.056, "bond_order": 0.36, "charge": -0.7, "hydrogen_bonds_accepted": 0, "angle_from_the_leaving_atom": 88}]}, {"point": "saddle 2", "what": "Between the two ends of its descents, Ga6–F10 forms.", "unstable_mode_per_cm": "107i", "that_mode_mostly_changes": ["Ga6–F10"], "free_energy_at_25_C_kJ_per_mol": {"ωB97M-V": -4.7, "PBE0-D3(BJ)": 4.2, "r²SCAN-D4": -18.4, "LC-ωPBE-D3(BJ)": 10.0, "ωB97M-V in C-PCM": -31.1}, "energy_without_thermal_terms_by_ωB97M-V_kJ_per_mol": -103.7, "centre": "Ga6", "centre's_charge": 1.38, "centre's_neighbours": [{"atoms": "Ga6–O5", "group": "OH(Ga), which leaves", "length_ang": 1.936, "bond_order": 0.45, "charge": -0.84, "hydrogen_bonds_accepted": 0}, {"atoms": "Ga6–O8", "group": "OH₂", "length_ang": 2.025, "bond_order": 0.39, "charge": -0.72, "hydrogen_bonds_accepted": 0, "angle_from_the_leaving_atom": 89}, {"atoms": "Ga6–F9", "group": "F", "length_ang": 1.841, "bond_order": 0.53, "charge": -0.66, "hydrogen_bonds_accepted": 0, "angle_from_the_leaving_atom": 104}, {"atoms": "Ga6–F10", "group": "F", "length_ang": 2.622, "bond_order": 0.14, "charge": -0.67, "hydrogen_bonds_accepted": 3, "angle_from_the_leaving_atom": 66}, {"atoms": "Ga6–F11", "group": "F", "length_ang": 1.833, "bond_order": 0.56, "charge": -0.65, "hydrogen_bonds_accepted": 0, "angle_from_the_leaving_atom": 147}, {"atoms": "Ga6–O12", "group": "OH₂", "length_ang": 2.038, "bond_order": 0.39, "charge": -0.72, "hydrogen_bonds_accepted": 0, "angle_from_the_leaving_atom": 90}]}, {"point": "intermediate 2", "what": "an intermediate with the bond whole, and a new group other than water on the metal", "molecules": "Ga₂H₈O₆F₃⁻ + 3 H₂O", "free_energy_at_25_C_kJ_per_mol": {"ωB97M-V": -48.2, "PBE0-D3(BJ)": -35.9, "r²SCAN-D4": -59.8, "LC-ωPBE-D3(BJ)": -32.0, "ωB97M-V in C-PCM": -68.8}, "energy_without_thermal_terms_by_ωB97M-V_kJ_per_mol": -148.0, "centre": "Ga6", "centre's_charge": 1.37, "centre's_neighbours": [{"atoms": "Ga6–O5", "group": "OH(Ga), which leaves", "length_ang": 2.023, "bond_order": 0.38, "charge": -0.82, "hydrogen_bonds_accepted": 0}, {"atoms": "Ga6–O7", "group": "OH₂", "length_ang": 2.037, "bond_order": 0.37, "charge": -0.72, "hydrogen_bonds_accepted": 0, "angle_from_the_leaving_atom": 88}, {"atoms": "Ga6–O8", "group": "OH₂", "length_ang": 2.094, "bond_order": 0.33, "charge": -0.71, "hydrogen_bonds_accepted": 0, "angle_from_the_leaving_atom": 88}, {"atoms": "Ga6–F9", "group": "F", "length_ang": 1.907, "bond_order": 0.45, "charge": -0.63, "hydrogen_bonds_accepted": 1, "angle_from_the_leaving_atom": 92}, {"atoms": "Ga6–F10", "group": "F", "length_ang": 1.88, "bond_order": 0.5, "charge": -0.68, "hydrogen_bonds_accepted": 0, "angle_from_the_leaving_atom": 173}, {"atoms": "Ga6–F11", "group": "F", "length_ang": 1.886, "bond_order": 0.49, "charge": -0.68, "hydrogen_bonds_accepted": 0, "angle_from_the_leaving_atom": 87}]}, {"point": "saddle 3", "what": "Between the two ends of its descents, Ga6–O5 breaks.", "unstable_mode_per_cm": "89i", "that_mode_mostly_changes": ["O5–Ga6"], "free_energy_at_25_C_kJ_per_mol": {"ωB97M-V": -10.3, "PBE0-D3(BJ)": -4.5, "r²SCAN-D4": -27.6, "LC-ωPBE-D3(BJ)": 3.9, "ωB97M-V in C-PCM": -32.7}, "energy_without_thermal_terms_by_ωB97M-V_kJ_per_mol": -112.7, "centre": "Ga6", "centre's_charge": 1.42, "centre's_neighbours": [{"atoms": "Ga6–O5", "group": "OH(Ga), which leaves", "length_ang": 2.991, "bond_order": 0.07, "charge": -0.87, "hydrogen_bonds_accepted": 1}, {"atoms": "Ga6–O7", "group": "OH₂", "length_ang": 1.948, "bond_order": 0.45, "charge": -0.72, "hydrogen_bonds_accepted": 0, "angle_from_the_leaving_atom": 82}, {"atoms": "Ga6–O8", "group": "OH₂", "length_ang": 2.041, "bond_order": 0.37, "charge": -0.71, "hydrogen_bonds_accepted": 0, "angle_from_the_leaving_atom": 82}, {"atoms": "Ga6–F9", "group": "F", "length_ang": 1.878, "bond_order": 0.49, "charge": -0.64, "hydrogen_bonds_accepted": 1, "angle_from_the_leaving_atom": 88}, {"atoms": "Ga6–F10", "group": "F", "length_ang": 1.836, "bond_order": 0.55, "charge": -0.66, "hydrogen_bonds_accepted": 0, "angle_from_the_leaving_atom": 171}, {"atoms": "Ga6–F11", "group": "F", "length_ang": 1.854, "bond_order": 0.52, "charge": -0.65, "hydrogen_bonds_accepted": 0, "angle_from_the_leaving_atom": 66}]}, {"point": "the products' complex", "molecules": "GaH₆O₃F₃ + GaH₄O₄⁻ + 2 H₂O", "free_energy_at_25_C_kJ_per_mol": {"ωB97M-V": -35.6, "PBE0-D3(BJ)": -24.2, "r²SCAN-D4": -50.2, "LC-ωPBE-D3(BJ)": -19.4, "ωB97M-V in C-PCM": -53.2}, "energy_without_thermal_terms_by_ωB97M-V_kJ_per_mol": -138.8, "centre": "Ga6", "centre's_charge": 1.37, "centre's_neighbours": [{"atoms": "Ga6–O5", "group": "OH(Ga), which leaves", "length_ang": 4.039, "bond_order": 0, "charge": -0.89, "hydrogen_bonds_accepted": 1}, {"atoms": "Ga6–O7", "group": "OH₂", "length_ang": 2.037, "bond_order": 0.38, "charge": -0.72, "hydrogen_bonds_accepted": 0}, {"atoms": "Ga6–O8", "group": "OH₂", "length_ang": 2.077, "bond_order": 0.34, "charge": -0.7, "hydrogen_bonds_accepted": 0}, {"atoms": "Ga6–F9", "group": "F", "length_ang": 1.879, "bond_order": 0.49, "charge": -0.68, "hydrogen_bonds_accepted": 0}, {"atoms": "Ga6–F10", "group": "F", "length_ang": 1.907, "bond_order": 0.45, "charge": -0.64, "hydrogen_bonds_accepted": 1}, {"atoms": "Ga6–F11", "group": "F", "length_ang": 1.879, "bond_order": 0.49, "charge": -0.68, "hydrogen_bonds_accepted": 0}, {"atoms": "Ga6–O14", "group": "OH₂", "length_ang": 2.049, "bond_order": 0.36, "charge": -0.71, "hydrogen_bonds_accepted": 0}]}], "barrier": {"at_25_C_kJ_per_mol": {"ωB97M-V": 37.8, "PBE0-D3(BJ)": 31.4, "r²SCAN-D4": 32.1, "LC-ωPBE-D3(BJ)": 35.9, "ωB97M-V in C-PCM": 36.1}, "range_over_the_methods_kJ_per_mol": 6.4, "that_range_as_percent_of_ωB97M-V's_barrier": 17, "by_ωB97M-V_it_runs": "from intermediate 2 to saddle 3", "its_parts_by_ωB97M-V_kJ_per_mol": {"energy_in_a_vacuum": -17.2, "the_continuum": 52.5, "zero_point_energy": -0.5, "thermal_enthalpy": -3.7, "minus_T_times_entropy": 6.7}, "the_same_rise_by_the_structures'_B3LYP-D4_kJ_per_mol": 33.4}, "rates": [{"celsius": 25, "barrier_by_ωB97M-V_kJ_per_mol": 37.8, "log10_of_the_rate_per_second_with_1_mol_per_L_of_etchant": {"ωB97M-V": 6.2, "PBE0-D3(BJ)": 7.3, "r²SCAN-D4": 7.2, "LC-ωPBE-D3(BJ)": 6.5, "ωB97M-V in C-PCM": 6.5}}, {"celsius": 80, "barrier_by_ωB97M-V_kJ_per_mol": 39.1, "log10_of_the_rate_per_second_with_1_mol_per_L_of_etchant": {"ωB97M-V": 7.1, "PBE0-D3(BJ)": 7.0, "r²SCAN-D4": 7.9, "LC-ωPBE-D3(BJ)": 6.6, "ωB97M-V in C-PCM": 7.3}}], "net_reaction": {"about": "That bond's reaction with the neutral reagent, between separate molecules in the continuum with no explicit water, each at 1 mol/L but for water, which is pure. The form of [OH][Ga]([OH])(<-[OH2])[O][Ga]([OH])(<-[OH2])[F] that is used has OH(Ga) and OH(Ga)(Ga) in place of the named form's O(Ga)(Ga) and OH₂(Ga), since none was found that is clearly lower by ωB97M-V. Against eight measured equilibria, ωB97M-V's net reactions are 28 kJ/mol (109%) too favourable for the four in which HF replaces a borate's OH, and 6 (47%) off on average for the rest. Against the NBS tables (Wagman et al., J. Phys. Chem. Ref. Data 11, Suppl. 2, 1982), ωB97M-V in SMD hydrates a lone HF 14 kJ/mol (43%) too weakly, and a water 4 kJ/mol (16%) too strongly, which by itself makes the side with HF too high.", "smiles": "F + [OH][Ga]([OH])(<-[OH2])[O][Ga]([OH])(<-[OH2])[F] >> [OH][Ga](<-[OH2])([F])[F] + [OH][Ga]([OH])([OH])<-[OH2]", "free_energy_at_25_C_kJ_per_mol": {"ωB97M-V": -0.5, "PBE0-D3(BJ)": 5.8, "r²SCAN-D4": 3.1, "LC-ωPBE-D3(BJ)": 2.4, "CCSD(T)": -1.2, "ωB97M-V in C-PCM": 10.5}, "energy_without_thermal_terms_by_ωB97M-V_kJ_per_mol": 15.4}, "other_saddles_or_held_points": {"about": "These are the structures' own B3LYP-D4 energies, with no thermal terms, above the reactants' complex. None is on the paths above.", "list": [{"between": ["intermediate 1", "an intermediate with the bond whole, and a new group other than water on the metal"], "is_a_saddle": true, "energy_kJ_per_mol": 16.8, "changing_bonds_ang": ["O–H 1.42", "O–H 1.07", "O–H 1.16", "O–H 1.26"]}, {"between": ["the products' complex", "intermediate 1"], "is_a_saddle": true, "energy_kJ_per_mol": 23.8, "changing_bonds_ang": ["O–Ga 2.95"]}, {"between": ["intermediate 2", "an intermediate with the bond whole, and a new group other than water on the metal"], "is_a_saddle": true, "energy_kJ_per_mol": 31.9, "changing_bonds_ang": ["O–H 1.05", "Ga–F 2.73", "F–H 1.39"]}, {"between": ["the reactants' complex", "an intermediate with the bond whole, and a new group other than water on the metal"], "is_a_saddle": true, "energy_kJ_per_mol": 36.3, "changing_bonds_ang": ["Ga–F 2.59"]}]}, "starts_in_the_search": 10406, "series": ["M(OH)F(H₂O)–OM(OH)₂(H₂O), in which what changes is the element M", "Ga(OH)F(H₂O)–OGa(OH)₂(H₂O) with each etchant"], "structures_ang": {"the separate cluster": ["O 0.891 -0.747 2.674", "Ga -0.085 0.346 1.592", "O -1.341 1.393 2.392", "O 1.098 1.487 0.544", "O -0.865 -0.582 0.114", "Ga -0.437 -0.618 -1.757", "O 0.762 0.796 -1.840", "O 0.236 -2.221 -2.307", "F -2.008 -0.177 -2.559", "H 1.490 -1.316 2.167", "H -1.280 1.352 3.359", "H 0.961 2.441 0.674", "H -1.562 -1.206 0.376", "H 1.567 0.588 -2.339", "H -0.465 -2.820 -2.608", "H 1.038 1.284 -0.482"], "the reactants' complex": ["O 2.349 -0.999 -1.287", "Ga 0.593 -1.527 -1.620", "O 0.026 -1.614 -3.362", "O 0.143 -3.082 -0.683", "O -0.315 -0.219 -0.597", "Ga -0.055 0.120 1.330", "O -0.045 -1.917 1.631", "O 1.950 0.141 1.070", "F 0.110 0.303 3.177", "F -2.809 0.467 -0.862", "F 2.331 2.593 0.841", "O -0.099 2.123 1.096", "O -1.795 2.865 -0.851", "O -2.099 0.104 1.499", "H 2.985 -1.727 -1.365", "H 0.415 -0.908 -3.901", "H 0.788 -3.796 -0.795", "H -1.247 -0.015 -0.877", "H 0.058 -2.480 0.792", "H -2.436 0.786 2.101", "H 2.237 1.119 0.975", "H 0.641 -2.204 2.255", "H 0.856 2.459 0.952", "H -0.665 2.437 0.336", "H -1.366 3.029 -1.704", "H -2.242 1.979 -0.947", "H -2.524 0.272 0.584", "H 2.215 -0.309 0.212"], "saddle 1": ["O 1.905 0.424 -1.173", "Ga 0.354 -0.898 -0.915", "O -0.712 0.076 -2.323", "O -1.140 -2.274 -0.426", "O -0.552 0.298 0.351", "Ga -0.236 2.075 0.854", "O 0.405 -0.904 3.043", "O 1.106 2.708 -0.266", "F 0.503 1.863 2.537", "F -1.053 2.415 -1.838", "F -1.879 -1.390 1.798", "O 1.164 -2.087 -2.117", "O -1.749 3.080 1.109", "O 1.435 -1.644 0.708", "H 1.705 1.357 -0.811", "H -0.324 -0.005 -3.207", "H -1.531 -2.028 0.484", "H -1.132 -0.217 0.973", "H 0.466 0.071 2.973", "H 1.527 -2.609 0.707", "H 0.587 2.921 -1.070", "H -0.511 -1.114 2.725", "H 1.092 -1.384 1.619", "H 0.747 -2.958 -2.065", "H -2.141 3.247 0.237", "H -0.866 1.119 -2.126", "H -1.879 -2.263 -1.056", "H 2.712 0.121 -0.727"], "intermediate 1": ["O 1.971 1.584 -0.242", "Ga 1.207 0.608 1.132", "O 1.627 -1.215 1.117", "O 1.449 1.371 2.786", "O -0.654 0.383 0.776", "Ga -1.539 -0.455 -0.803", "O 0.221 -1.480 -1.160", "O -0.870 0.998 -2.072", "F -3.072 0.548 -0.397", "F -2.324 -1.389 -2.224", "F 1.477 0.196 -2.570", "O -2.103 -1.995 0.437", "O -0.090 3.254 -0.797", "O -0.292 -2.715 2.200", "H 1.899 1.085 -1.088", "H 2.572 -1.419 1.168", "H 1.680 2.309 2.715", "H -1.209 1.110 1.097", "H 0.801 -0.922 -1.774", "H -0.734 1.872 -1.617", "H 0.057 0.754 -2.395", "H 0.774 -1.588 -0.341", "H -2.331 -2.791 -0.070", "H -1.424 -2.280 1.127", "H 0.750 2.763 -0.582", "H 0.173 3.968 -1.396", "H -0.506 -2.373 3.081", "H 0.491 -2.182 1.892"], "saddle 2": ["O -0.380 -1.117 2.800", "Ga 0.831 0.148 2.159", "O 2.508 -0.569 1.824", "O 0.732 1.698 3.142", "O 0.263 0.373 0.356", "Ga -0.412 -1.038 -0.785", "O -0.043 1.763 -3.108", "O 0.967 -0.521 -2.176", "F 0.571 -2.517 -0.301", "F -1.595 1.278 -1.113", "F -1.583 -1.514 -2.113", "O -1.825 -1.490 0.613", "O -3.603 0.474 0.271", "O 3.211 -0.181 -0.766", "H -0.833 -0.825 3.605", "H 3.155 -0.369 2.516", "H 1.469 2.294 2.941", "H -4.346 0.237 -0.304", "H -0.734 1.662 -2.392", "H 1.836 -0.359 -1.702", "H 0.708 0.333 -2.627", "H -0.519 1.664 -3.946", "H -2.581 -0.839 0.570", "H -1.401 -1.382 1.519", "H 3.882 -0.845 -0.985", "H -2.912 0.874 -0.332", "H -0.361 1.100 0.138", "H 2.996 -0.332 0.196"], "intermediate 2": ["O 1.737 -1.641 0.511", "Ga 0.057 -1.385 1.306", "O -1.318 -2.130 0.319", "O -0.041 -1.937 3.061", "O -0.192 0.492 1.183", "Ga 0.634 1.921 0.014", "O 0.137 0.788 -1.604", "O 2.438 0.864 0.147", "F -1.038 2.815 -0.184", "F 1.570 3.107 -1.104", "F 1.058 2.839 1.607", "O -3.386 1.668 0.061", "O -2.250 -0.353 -1.470", "O 1.666 -1.369 -2.157", "H 2.304 -2.264 0.990", "H -1.101 -3.012 -0.018", "H 0.708 -1.609 3.580", "H -0.310 0.889 2.060", "H 0.739 0.028 -1.831", "H 2.967 0.961 -0.661", "H 2.309 -0.121 0.291", "H -0.786 0.390 -1.566", "H -2.509 2.128 0.040", "H -3.502 1.390 0.982", "H -1.970 -1.061 -0.831", "H -2.761 0.290 -0.925", "H 1.722 -1.646 -1.206", "H 1.119 -2.041 -2.590"], "saddle 3": ["O -1.324 -2.191 0.472", "Ga -0.073 -1.290 1.516", "O 0.186 -1.992 3.212", "O 1.634 -1.350 0.714", "O -0.704 0.451 1.444", "Ga 0.603 2.091 -0.689", "O 0.080 0.573 -1.793", "O 2.239 0.994 -0.153", "F -1.079 2.851 -1.032", "F 1.607 3.164 -1.789", "F 0.685 2.850 1.001", "O -2.943 1.489 0.388", "O -2.240 -0.524 -1.419", "O 1.489 -1.658 -1.940", "H -1.040 -3.087 0.236", "H -0.650 -2.078 3.694", "H 2.301 -1.792 1.261", "H -0.131 1.118 1.852", "H 0.687 -0.223 -1.878", "H 2.044 0.071 0.236", "H 2.754 1.468 0.520", "H -0.859 0.193 -1.669", "H -2.455 2.132 -0.169", "H -2.196 1.077 0.896", "H -1.939 -1.218 -0.769", "H -2.683 0.148 -0.851", "H 2.371 -1.565 -2.331", "H 1.637 -1.704 -0.959"], "the products' complex": ["O -1.425 2.037 1.553", "Ga -2.325 0.877 0.391", "O -4.154 0.771 0.599", "O -1.620 -0.853 0.610", "O -1.698 1.528 -1.241", "Ga 2.061 0.692 -0.019", "O 0.671 0.406 -1.481", "O 0.893 -0.449 1.265", "F 3.265 0.863 1.413", "F 2.915 -0.884 -0.670", "F 2.984 1.886 -1.138", "O 1.819 -3.247 -0.302", "O -0.396 -2.072 -1.500", "O 0.982 2.293 0.668", "H -1.451 1.738 2.474", "H -4.562 1.649 0.618", "H -0.943 -1.759 -0.739", "H -0.193 0.919 -1.400", "H 0.374 -0.542 -1.558", "H -0.066 -0.643 1.015", "H 1.303 -1.306 1.458", "H -2.229 1.219 -1.989", "H 2.311 -2.398 -0.439", "H 2.297 -3.910 -0.821", "H -2.095 -1.374 1.275", "H 0.324 -2.606 -1.090", "H 0.041 2.171 1.047", "H 0.920 2.993 0.000"]}, "run_times": ["search by a learned potential (OrbMol-v2) plus a model of solvation (28 atoms): 614 s on 32 vCPUs (AMD EPYC).", "convergence of saddles, with the descents to their ends, by B3LYP-D4 in C-PCM water, in PySCF, 9 runs (28 atoms): 381 to 1,401 s each on 16 vCPUs (AMD EPYC, Intel Xeon).", "relaxation of the lowest candidates by B3LYP-D4 in C-PCM water, in PySCF, 7 runs (28 atoms): 239 to 643 s each on 16 vCPUs (AMD EPYC, Intel Xeon).", "search by a learned potential (OrbMol-v2) plus a model of solvation, 7 runs (12 to 28 atoms): 115 to 3,416 s each on 16 vCPUs (AMD EPYC, Intel Xeon).", "vibrations by B3LYP-D4 in C-PCM water, in PySCF, 8 runs (28 atoms): 818 to 1,268 s each on 32 vCPUs (AMD EPYC).", "def2-TZVPD single points in PySCF, in four functionals in SMD water, and in ωB97M-V also in C-PCM and a vacuum, 16 runs (28 atoms): 767 to 1,564 s each on 8 vCPUs (AMD EPYC, Intel Xeon).", "relaxation of the lowest candidates by B3LYP-D4 in C-PCM water, in PySCF, 2 runs (16 atoms): 171 to 326 s each on 8 vCPUs (AMD EPYC, Intel Xeon).", "vibrations by B3LYP-D4 in C-PCM water, in PySCF, 2 runs (16 atoms): 312 to 379 s each on 16 vCPUs (AMD EPYC).", "def2-TZVPD single points in PySCF, in four functionals in SMD water, and in ωB97M-V also in C-PCM and a vacuum, 7 runs (2 to 16 atoms): 11 to 445 s each on 4 vCPUs (AMD EPYC, Intel Xeon).", "relaxation of the lowest candidates by B3LYP-D4 in C-PCM water, in PySCF, 8 runs (2 to 12 atoms): 12 to 134 s each on 4 vCPUs (AMD EPYC, Intel Xeon).", "vibrations by B3LYP-D4 in C-PCM water, in PySCF, 6 runs (2 to 12 atoms): 7 to 189 s each on 4 vCPUs (AMD EPYC, Intel Xeon).", "search by a learned potential (OrbMol-v2) plus a model of solvation, 3 runs (2 to 10 atoms): 11 to 220 s each on 4 vCPUs (AMD EPYC)."]}